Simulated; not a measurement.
{"formula": "TaNbGe2As2", "space_group": "P4mm", "property": "optical response and colour of a metal", "method": {"name": "r²SCAN", "program": "dft", "known_error": "In our tests on 21 metals, its reflectance near 633 nm missed the measured one by 4 percentage points in the median, but by 19 to 28 in copper, TiN and AuAl₂, and in an earlier test by 38 in VN."}, "notes": ["The spectrum is that of independent particles, without local fields or spin–orbit coupling. The free electrons' damping isn't calculated, but taken as 0.1 eV. The transitions between bands are smeared by 0.1 eV, and their lifetimes, which would smooth peaks and dips, are left out.", "A reflectance is a flat surface's at normal incidence, and the colour is that of its mirror reflection in daylight. They and ε are means over polarisations. The film is free-standing and has that mean ε, and the sunlight is AM1.5G. The sphere is far smaller than the wavelength, and a value for a range is a mean over photon energy.", "The lowest plasmon is taken as the first energy at which ε₁ rises through zero with an ε₂ under 2, or under 5 if that zero is sharp. The strongest peak of energy loss can lie far higher. Over 8 eV ε₁ often grazes zero, so the plasmon can be many eV wide, and another zero could have counted. Its energy hasn't been tested against measurement."], "structure": {"cell": {"a": 3.587, "c": 7.914}, "sites": [["Ta", "1a", 0, 0, 0], ["Nb", "1b", 0.5, 0.5, 0.4762], ["Ge", "2c", 0.5, 0, 0.7387], ["As", "1a", 0, 0, 0.347], ["As", "1b", 0.5, 0.5, 0.1277]], "relaxed_in": "r²SCAN", "starting_structure": "a calculated one from the Open Quantum Materials Database"}, "values": {"unscreened_plasma_energy_of_free_electrons_eV": 2.56, "least_unscreened_plasma_energy_over_polarisations_eV": 2.27, "polarisation_of_plasmon_and_onset": "across c", "lowest_plasmon_eV": 19.76, "interband_onset_eV": null, "reflectance_percent": {"450 nm": 50, "550 nm": 48, "633 nm": 47, "650 nm": 47}, "permittivity_at_633_nm": {"ε1": 20, "ε2": 16}, "interband_ε2": {"0.5 eV": 12, "0.75 eV": 11, "1 eV": 17, "1.25 eV": 15, "1.5 eV": 17, "2 eV": 17, "3 eV": 22, "5 eV": 21}, "colour_CIELAB": {"L*": 75, "a*": 0, "b*": -2, "C*": 2}, "sunlight_absorbed_by_an_opaque_piece_percent": 52, "daylight_through_a_10_nm_film_percent": 20, "width_of_hyperbolic_range_eV": 0.0, "absorption_of_a_small_sphere_in_water_um2_per_um3": {"400 to 700 nm": 6.5, "700 to 1350 nm": 3.3}, "mean_interband_ε2_from_800_to_2500_nm": 14}, "ground_state": {"method": "r²SCAN", "program": "dft", "energy_above_hull_meV_per_atom": 28, "magnetic_order": "none"}, "notes_on_the_results": {"notes": ["The free electrons' plasma energy is 2.56 eV (2.7 across c and 2.3 along c). The plasmon is given for light polarised across c, where the crystal conducts best. That polarisation's ε₁ first rises through zero at 0.60 eV, but with an ε₂ of 12 that is too damped to count as a plasmon. The lowest zero that is sharp, or has little loss, is the plasmon at 19.76 eV.", "Up to 8 eV, the mean ε₂ of the transitions between bands has a local peak of 24 at 4.0 eV. For light polarised across c, the ε₂ of the transitions between bands is already over 1 at 0.3 eV, the lowest energy that is looked at, so no onset is given. A clear window, in which it stays under 1 just above the plasmon, is looked for only where the plasmon lies under 5 eV.", "At 633 nm, depending on the polarisation, it reflects 46% across c and 50% along c, a contrast of 4 points.", "Between 0.5 and 5 eV, a small sphere of it in water absorbs with its most prominent peak at 0.59 eV, where its cross-section for each volume is 4.5 μm² per μm³ and ε is −1.3 + 12i for the polarisation that absorbs most. By 5 eV that cross-section has risen further, to 26. The sphere's plasmon needs ε₁ near −3.5 and a small ε₂.", "From 4.28 eV to 4.68 eV, ε₁ is negative for one polarisation and positive for another, and that is the widest of several such stretches. But to count as hyperbolic it has to be larger in size than ε₂ in both, and no such range is 0.05 eV wide. Within that stretch it comes nearest at 4.43 eV, where ε is 2.5 + 23i across c and −2.5 + 23i along c."]}, "run_times": {"this_property": ["r²SCAN single point with independent-particle optics (6 atoms, 576 k-points, 84 bands, k·p interpolation between the k-points): 49 s on 4 vCPUs (AMD EPYC)."]}}